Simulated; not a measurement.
{"formula": "Tl2SeO4", "space_group": "Pnma", "property": "relaxed structure and ground state", "method": {"name": "revPBE+D3", "program": "dft", "in_general": "The crystal is relaxed with density functional theory in a plane-wave PAW code, using revPBE+D3, with spin. That is revPBE, a GGA functional, with the D3(BJ) correction for dispersion forces. DFT starts from a learned potential's guess (PET-MAD or PET-OMat) where that lies near the starting structure, and from the starting structure too where the guess goes far. A few collinear magnetic orders are tried wherever a moment survives, and the relaxation keeps the starting symmetry unless such an order lowers it. All this is at 0 K, for perfectly ordered crystals, without zero-point energy, spin–orbit coupling or a Hubbard U.", "caveats": ["Spin–orbit coupling, which is left out, may narrow this gap. In our tests on 202 insulators with thallium, pooled over methods from PBE and r²SCAN to hybrids and G₀W₀, it took 0.15 eV off the gap in the median, and up to 1.0."]}, "caution": "Some of these results are doubtful; see the notes after them.", "values": {"volume_Å3_per_atom": 20.99, "density_g_per_cm3": 6.24, "formation_energy_eV_per_atom": -0.934, "band_gap_eV": 3.56, "least_direct_gap_eV": 3.58, "magnetic_order": "none"}, "structure": {"cell": {"a": 8.305, "b": 6.251, "c": 11.319}, "sites": [["Tl", "4c", 0.0064, 0.25, 0.1993], ["Tl", "4c", 0.3327, 0.25, 0.9173], ["Se", "4c", 0.2736, 0.25, 0.5796], ["O", "4c", 0.2022, 0.25, 0.4402], ["O", "4c", 0.4745, 0.25, 0.5809], ["O", "8d", 0.2033, 0.0301, 0.6471]], "relaxed_in": "revPBE+D3", "starting_structure": "a measured one from the Crystallography Open Database", "before_relaxation": {"space_group": "Pnma", "cell": {"a": 7.938, "b": 6.084, "c": 10.965}, "sites": [["Tl", "4c", 0.0017, 0.25, 0.2162], ["Tl", "4c", 0.3283, 0.25, 0.9164], ["Se", "4c", 0.2915, 0.25, 0.5784], ["O", "4c", 0.218, 0.25, 0.4399], ["O", "4c", 0.495, 0.25, 0.5768], ["O", "8d", 0.2202, 0.032, 0.6448]]}}, "measured": ["Measured at 30 K: a = 7.938 Å, b = 6.084 Å and c = 10.965 Å (Journal of Solid State Chemistry 177, 1127, 2004; COD 1533173). The relaxed volume is 11.0% larger. In the measured cell, the relaxed fractional coordinates put every atom within 0.19 Å of its measured place. One Tl atom's nearest neighbours in the measured crystal include O at 2.65 Å, and in the relaxed one those two lie 2.97 Å apart."], "notes_on_the_results": {"notes": ["Relaxed Tl₂SeO₄: space group Pnma, 28 atoms in the primitive cell, 20.99 Å³ per atom, 6.24 g/cm³", "Neighbours: Tl1 has 9 O at 2.98 to 3.40 Å. Tl2 has 10 O at 2.97 to 3.52 Å [1 more O at 3.99 Å]. Se has 4 O (1 at 1.67, 2 at 1.68 and 1 at 1.69 Å) [SeO₄ tetrahedron]. O1 has 1 Se at 1.69 Å and 5 Tl at 2.98 to 3.47 Å. O2 has 1 Se at 1.67 Å and 4 Tl (1 at 2.97, 1 at 3.18 and 2 at 3.40 Å). O3 has 1 Se at 1.68 Å and 5 Tl at 3.02 to 3.52 Å. The shortest Tl–Se distance is 3.66 Å.", "DFT ends in this structure both from the starting structure and from a learned potential's guess.", "Formation energy: −0.934 eV per atom, from hcp Tl (space group P6_3/mmc), trigonal Se (space group P3_121) and O₂ molecules.", "D3's coefficients for Tl aren't steady in this crystal. As its lengths go from 85% to 102%, their change moves D3's energy by 208 meV per atom, by the program s-dftd3. In our tests of HSE06+D3, crystals in which it moved by over 8 meV per atom typically came out 2% larger in volume than in r²SCAN+rVV10, and others 3% smaller. So this cell and its energy may be false.", "Magnetism: no moments survive from a start with parallel spins.", "Band gap (revPBE+D3): 3.56 eV, indirect, from a point near k = (0.32, 0.28, 0) to a point near k = (0.39, 0, 0). At their nearest, the two edges' k-points lie 0.29 Å⁻¹ apart. The least direct gap is 3.58 eV, at a point near k = (0.39, 0, 0). Spin–orbit coupling, which is left out, may narrow this gap. In our tests on 202 insulators with thallium, pooled over methods from PBE and r²SCAN to hybrids and G₀W₀, it took 0.15 eV off the gap in the median, and up to 1.0. Here k is in the reciprocal axes of the conventional cell."], "on_the_method": {"caveats": ["D3's coefficients for Tl aren't steady in this crystal. As its lengths go from 85% to 102%, their change moves D3's energy by 208 meV per atom, by the program s-dftd3. In our tests of HSE06+D3, crystals in which it moved by over 8 meV per atom typically came out 2% larger in volume than in r²SCAN+rVV10, and others 3% smaller. So this cell and its energy may be false.", "D3's coefficients change steeply with this crystal's size, which may have given it a false cell, energy, modulus or magnetic order."]}}, "run_times": {"this_calculation": ["The learned potential PET-MAD, first guess at the structure, which DFT may not use (28 atoms): 12 s on 4 vCPUs (AMD EPYC).", "revPBE+D3 single point, 2 runs (28 atoms, spin-polarised): 37 s (16 k-points) and 38 s (24 k-points) on 4 vCPUs (Intel Xeon).", "revPBE+D3 relaxation, 4 runs (28 atoms): from 22 s (16 k-points, 2 steps) to 73 s (12 k-points, 16 steps) on 4 vCPUs (Intel Xeon), summing to 3.2 min.", "revPBE+D3 relaxation (28 atoms, 72 k-points, 2 steps): 17 s on 16 vCPUs (Intel Xeon).", "revPBE+D3 single point with band energies, 3 runs (28 atoms, 16 k-points): from 10 s (bands at 25 k-points) to 14 s (bands at 44 k-points) on 16 vCPUs (Intel Xeon), summing to 35 s.", "revPBE+D3 single point with band energies, 2 runs (28 atoms, 16 k-points, bands at 10 k-points): 26 to 31 s each on 4 vCPUs (Intel Xeon).", "s-dftd3, D3 dispersion energies at several volumes (28 atoms): 1 s on 4 vCPUs (AMD EPYC).", "Together these used 36 vCPU-minutes."]}}